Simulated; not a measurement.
{"formula": "OsSe2", "space_group": "Pa-3", "property": "an error bar on a formation energy", "method": {"name": "BEEF-vdW's ensemble, starting from the crystal as relaxed in r²SCAN", "program": "VASP 6.6.1", "settings": {"compare": "elements"}, "run_in": "BEEF-vdW", "as_run": ["Energies in BEEF-vdW, by VASP. Each spread is one standard deviation over its ensemble of functionals, with the structures and densities held.", "The crystal was relaxed again in BEEF-vdW, without spin, as its ground state had no moments, and its volume grew by 3.5%."], "by_quantity": ["formation energy: BEEF-vdW, with its ensemble's spread"], "in_general": "The crystal, its elements and competing phases are relaxed in BEEF-vdW, which has an ensemble of variants (Wellendorff et al., 2012). All variants are GGAs with the same dispersion, so their spread misses shared errors. Of our 124 nonmagnetic compounds, 65% had a measured enthalpy within one spread. BEEF-vdW's formation enthalpies averaged 0.18 eV per atom too shallow for insulators, 0.12 for carbides, nitrides and borides, and about right for intermetallics. VASP gives the energies, their parts, forces and stresses, and ASE makes the ensemble's members from the parts. Our own scripts step the structures to their minima, take differences between phases, and work out the members' spread and shares."}, "notes": ["Energies in BEEF-vdW, by VASP. Each spread is one standard deviation over its ensemble of functionals, with the structures and densities held.", "It wasn't set against any competing phase."], "values": {"formation_energy_in_BEEF-vdW_in_eV_per_atom": -0.107, "spread_of_the_formation_energy_over_BEEF-vdW's_ensemble_in_eV_per_atom": 0.114}, "structure": {"cell": {"a": 5.976}, "sites": [["Os", "4a", 0, 0, 0], ["Se", "8c", 0.3784, 0.3784, 0.3784]], "relaxed_in": "r²SCAN", "starting_structure": "a measured one from the Crystallography Open Database"}, "notes_on_the_results": {"notes": ["The crystal was relaxed again in BEEF-vdW, without spin, as its ground state had no moments, and its volume grew by 3.5%.", "Formation energy: −0.107 eV per atom, with a spread of 0.114, from hcp Os (space group P6_3/mmc) and trigonal Se (space group P3_121)."], "on_the_method": {"uncertainty_of_the_calculation": {"formation energy": "0.11 eV per atom"}}}, "run_times": {"this_calculation": ["VASP, BEEF-vdW single point, 2 runs (12 atoms): 21 s (3×3×3 k-mesh, light settings) and 50 s (250 k-points) on 16 vCPUs (AMD EPYC).", "The learned potential PET-OMat, finite-difference Hessian to precondition DFT's relaxation (12 atoms): 10 s on 4 vCPUs (Intel Xeon).", "VASP, BEEF-vdW relaxation (12 atoms, 5×5×5 k-mesh, 4 steps): 97 s on 16 vCPUs (Intel Xeon).", "VASP, BEEF-vdW single point with its error ensemble, 3 runs: from 14 s (3 atoms, 288 k-points) to 39 s (12 atoms, 250 k-points) on 16 vCPUs, summing to 83 s.", "Together these used 68 vCPU-minutes."]}}